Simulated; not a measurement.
{"fragment": "AlH(CH3)2", "formula": "AlC2H7", "covered_by": "N(CH3)2*, 6 in the cell, or 4.4 a nm²", "face": "γ-TiAl(110)", "about": "Part of a network of reactions for the thermal atomic layer deposition of TiAl on itself. The slab was cut from the crystal at rev-vdW-DF2's lattice (a = 2.808, c = 4.064 Å), and is 8.4 Å thick, with its lowest 57% of atoms held and Al outermost. Its indices are those of the usual four-atom cell, whose a is √2 times that one. In rev-vdW-DF2 it had the lowest surface energy, by only 1 to 3%, of 8 endings of 5 low-index faces that aren't polar, each in its smallest cell, at chemical potentials midway between those of the film's equilibria with its two neighbouring solids. In rev-vdW-DF2's tests of this slab with Cl, CO and an adatom, a finer k-mesh than the energies' moved an energy of adsorption by up to 0.02 eV (1.3%), a wider cell (where the site was the same) by 0.02 eV (1.4%), and more held layers by 0.09 eV (6.0%), where the percentages are of those energies' mean size. The film is taken to be this form of the crystal, though it may grow in another, or be amorphous. The clean slab has no moment in rev-vdW-DF2, but r²SCAN+rVV10 has a magnetic state that is 5 meV an atom lower, which isn't used.", "method": "Plane-wave PAW DFT in our DFT code. rev-vdW-DF2 made the structures and vibrations, from starts that learned potentials proposed, and r²SCAN+rVV10, optB88-vdW and RPBE are single points on those structures. optB88-vdW is close kin to rev-vdW-DF2, so their agreement shows little. RPBE has no dispersion, so it binds large fragments too weakly, to the slab and to each other. A star marks what is adsorbed. Energies are electronic, with no zero-point energy unless they say so. PET-MAD ran with D3 dispersion. The slab is Al48Ti36, with its lowest 48 atoms held, in a cell of 1.37 nm² by 30 Å, with a dipole correction. Its k-mesh is 2×2 shifted for structures and 3×3 for energies, which are extrapolated from a Gaussian smearing of 0.2 eV. Each energy had a search for lower electronic states. rev-vdW-DF2's also tested for a magnet, and the other methods have spin only where it found one. In a bond or a structure the slab's atoms are marked (s) and the layer's (l), and z is from the slab's highest atom under the layer alone. Atoms count as bonded within 1.22 times the sum of their covalent radii plus 0.1 Å, and hollows of different stacking aren't told apart. Wavenumbers are with the slab held still, so by the reduced mass the stretch of a bond to one of its atoms is too low, by up to about half where that atom is much the lighter. The layer is held still too, so the stretch of a heavy atom's bond to one of its light atoms can be several times too low. The layer's copies are spectators, and whatever the equation names is added to them. Every structure has that same count, which stay whole on the slab but are arranged anew, and its energy is taken against the layer alone, as its own search arranged it, which needn't be the lowest way. What is added can squeeze the spectators into the rest of a small cell, which can cost more than on a wide face at this coverage. Only a metal atom that is added, bare or in a complex, may bond to spectators, and not if one of its ligands is their like. Any other bond to one counts as another species, and so as another step. Whether such a layer would form, or last at a process's temperature, isn't tested here.", "the_layer_alone_in_rev-vdW-DF2": {"copies_by_their_bonds": {"N to 2 Al": 4, "N to 1 Al": 2}}, "known_errors": ["Against 9 binding energies of H, O and small molecules on Ru, Rh and Ir, derived from measurements, the mean absolute error was 0.33 eV (29% of the mean size) in rev-vdW-DF2, 0.49 (43%) in r²SCAN+rVV10, 0.33 (29%) in optB88-vdW and 0.29 (25%) in RPBE. In rev-vdW-DF2, all of them were too strong. RPBE's error is mostly that of NH₃ and two alkanes, which it binds too weakly or not at all. In rev-vdW-DF2, 7 differences between them of over 0.2 eV (0.61 on average) were 25% off, and 100% had the right sign. So rev-vdW-DF2 missed our pass mark (0.2 eV and 25%, with differences under 50% off and 85% right in sign). Trends between faces are barely tested. No measured case had a halogen, a precursor or a large ligand, or was on Mo or a compound.", "In all 26 whole reactions that were checked against tabulated enthalpies (of metal halides, carbonyls and RuO₄), all four methods put the way from the gaseous precursor to the film too far uphill, by a mean 1.6 to 1.9 eV a molecule (47% to 57% of the mean size). Their spread doesn't show this error, and how it's shared among the steps is unknown.", "That check is of clean faces. Among spectators only two values were checked, water's binding among O on Ru and CO's barrier to burning among O on Rh (with 0.44 of a layer, against the measured 0.5), and the mean absolute error was 0.18 eV (20% of the mean size) in rev-vdW-DF2, 0.33 (37%) in r²SCAN+rVV10, 0.18 (21%) in optB88-vdW and 0.27 (30%) in RPBE. These are too few for a pass.", "A lower arrangement may exist. A fragment that is no step's reactant has seldom had such a start.", "Of 161 random states and tops on covered faces, a search twice as long from another seed found one lower by over 0.1 eV for 29 (18%), by 1.12 eV at most, and only a higher one for 25. It found one for 1 of the 2 that had none.", "In 14 random cases with no spin in the narrower cells, VASP's r²SCAN+rVV10 gave the saddles' heights over their two ends within 0.008 eV of this program's on average (1.0% of their mean size), and 0.04 eV at worst."], "search": "The learned potential PET-MAD relaxed 56 starts, and then 32 changes to the lowest. The starts brought the free molecule down onto the layer or into a hole in it, or took its poses from the clean face, so a lower form may lie behind a barrier. Some were set aside, as it broke up (3 starts); a spectator broke up (1 start); one of the slab's atoms left its site (1 start); two spectators came within bonding distance (1 start). Another learned potential relaxed the lowest again. DFT relaxed 5 of the proposed structures. The given state is from one that was taken from the path of a step.", "reaction": "AlH(CH3)2(g) → AlH(CH3)2*", "its_energy_eV": {"covered": {"rev-vdW-DF2": -0.77, "r²SCAN+rVV10": -1.04, "optB88-vdW": -0.79, "RPBE": 0.81, "range": "1.85 eV, 217% of their mean size (0.27 eV without RPBE)", "signs": "differ, but only by RPBE's"}, "clean": {"rev-vdW-DF2": -1.58, "r²SCAN+rVV10": -1.81, "optB88-vdW": -1.5, "RPBE": -0.85}}, "rise_from_the_clean_face_eV": {"rev-vdW-DF2": 0.82, "r²SCAN+rVV10": 0.77, "optB88-vdW": 0.71, "RPBE": 1.66, "range": "0.95 eV, 96% of their mean size (0.11 eV without RPBE)", "signs": "agree"}, "entrance": "PET-MAD pressed the molecule through the layer onto the slab and lifted it off in several ways, and DFT relaxed only the highest point of the lowest one or two, with the height of its centre held and springs that keep its bonds from stretching far, which can raise it. A point whose layer then moved by over 0.8 Å is passed over, so the easiest way in may be lower. It lay 3.1 Å from the slab, and at 0.07 eV against the free molecule in rev-vdW-DF2. So no clear barrier over the gas was seen, but the potential may hide one further in. The layer moved by up to 0.5 Å in that relaxation, so a point further in may lie higher.", "in_rev-vdW-DF2": {"bonded": "Al to 2 Al and 2 Ti; C to 1 Al; H to 1 Ti", "bonded_on_the_clean_face": "Al to 2 Al and 2 Ti; C to 1 Al; H to 1 Al and 1 Ti", "bonds_to_the_slab_Å": {"Al1–Al(s)": [2.61, 2.7], "Al1–Ti(s)": [2.78, 3.03], "C2–Al(s)": [2.49], "H10–Ti(s)": [1.85]}, "own_bonds_Å": {"Al1–C2": 2.08, "Al1–C6": 2.01, "Al1–H10": 1.84}, "bader_charge_e": -0.74, "bader_charges_e": {"Al1": 1.52, "C2": -0.78, "C6": -0.68}, "work_function_eV": {"the_layer_alone": 3.45, "with_it": 3.45}, "wavenumbers_cm-1": "80 100 145 163 170 189 208 265 280 294 488 540 568 580 612 670 873 1159 1182 1334 1383 1388 1399 1404 2901 2902 2969 2973 2998 2999", "to_the_nearest_spectators_Å": ["H4–H(l) 1.98", "H3–H(l) 2.16", "H4–H(l) 2.22"], "structure_Å": "Al1 0.00 0.00 1.02; C2 1.75 -0.18 2.13; H3 1.45 -1.03 2.77; H4 2.81 -0.36 1.90; H5 1.73 0.73 2.75; C6 -1.24 -0.06 2.60; H7 -2.26 0.33 2.45; H8 -0.79 0.52 3.43; H9 -1.34 -1.10 2.96; H10 0.18 1.69 0.31; Ti(s) -0.02 -1.54 -1.59; Ti(s) 0.03 1.23 -1.47; Al(s) 2.23 -0.26 -0.31; Al(s) -2.26 -0.15 -0.46; H(l) 4.29 -1.66 1.73; H(l) 0.64 -2.98 2.29; H(l) 3.81 1.56 1.46"}, "doubts": ["Some of these results are doubtful; see the notes after them."], "notes_on_the_results": {"doubts": ["In rev-vdW-DF2 3 of 5 starts of AlH(CH3)2* didn't stay as they were. The lowest of those became Al(CH3)2* + H*, 0.64 eV below the given state, which may be short-lived."]}, "run_times": ["a search for a fragment's layers with the learned potential PET-MAD (192 atoms): 5,707 s on 16 vCPUs (AMD EPYC).", "anneals by molecular dynamics, and relaxations with a learned potential, and not DFT (138 atoms): 104 s on one shared H100.", "relaxations with a learned potential, and not DFT, 2 runs (138 to 148 atoms): 1 to 2 s each on one shared H100.", "rev-vdW-DF2 relaxation of a slab in our DFT code, 10 runs (138 to 148 atoms): 102 to 1,212 s each on 16 vCPUs (AMD EPYC, Intel Xeon).", "rev-vdW-DF2 single point on a slab in our DFT code, with a search for lower electronic states, 5 runs (138 to 148 atoms): 31 to 531 s each on 16 vCPUs (AMD EPYC).", "a search for a fragment's poses with the learned potential PET-MAD (94 atoms): 965 s on 16 vCPUs (AMD EPYC).", "a search for a fragment's poses among spectators with the learned potential PET-MAD (148 atoms): 2,317 s on 16 vCPUs (Intel Xeon).", "r²SCAN+rVV10 single point on a slab in our DFT code, with a search for lower electronic states, 3 runs (138 to 148 atoms): 163 to 553 s each on 16 vCPUs (AMD EPYC, Intel Xeon).", "optB88-vdW single point on a slab in our DFT code, with a search for lower electronic states, 3 runs (138 to 148 atoms): 97 to 114 s each on 16 vCPUs (AMD EPYC, Intel Xeon).", "RPBE single point on a slab in our DFT code, with a search for lower electronic states, 3 runs (138 to 148 atoms): 51 to 96 s each on 16 vCPUs (AMD EPYC, Intel Xeon).", "rev-vdW-DF2 force constants of an adsorbate by finite differences in our DFT code, 2 runs (148 atoms): 542 to 753 s each on 16 vCPUs (AMD EPYC, Intel Xeon).", "rev-vdW-DF2 relaxation with a molecule's height held in our DFT code, with the learned potential PET-MAD choosing the steps, 2 runs (148 atoms): 272 to 345 s each on 16 vCPUs (AMD EPYC, Intel Xeon)."]}